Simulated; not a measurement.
{"formula": "NaSrRhH6", "space_group": "F-43m", "property": "effective masses", "method": {"name": "r²SCAN without spin–orbit coupling or phonons, as the bare bands' conductivity masses, averaged over each edge's carriers at 300 K", "program": "The DFT code and BoltzTraP2 26.3.1"}, "notes": ["The distance to the next band is the least at one k-point, among the states within 0.1 eV of the edge.", "Values are capped at 50 mₑ. A heavier mass is only rough, and the interpolation's noise can make it far too light.", "Coordinates of k are in the reciprocal axes of the conventional cell.", "The remaining notes are on the crystal's structure and ground state.", "The gap in r²SCAN is typically 20 to 30% too narrow, by our tests."], "caution": "Some of these results are doubtful; see the notes after them.", "structure": {"cell": {"a": 7.435}, "sites": [["Na", "4a", 0, 0, 0], ["Sr", "4b", 0.5, 0.5, 0.5], ["Rh", "4c", 0.25, 0.25, 0.25], ["H", "24g", 0.0272, 0.25, 0.25]], "relaxed_in": "r²SCAN", "starting_structure": "a calculated one, made by putting other elements into a structure from the Materials Project or the Crystallography Open Database and relaxing it with the learned potential PET-OMat"}, "values": {"electron_mass_mₑ": 0.55, "electron_density_of_states_mass_mₑ": 1.1, "effective_density_of_conduction_states_at_300_K_per_cm3": 3e+19, "conduction_bottom_at": "X", "distance_to_the_next_conduction_band_eV": 2.9, "hole_mass_mₑ": 43, "hole_density_of_states_mass_mₑ": "over 50", "valence_top_at": "near k = (1, 0.22, 0.22)", "distance_to_the_next_valence_band_eV": 0.0}, "ground_state": {"method": "r²SCAN", "program": "dft", "energy_above_hull_meV_per_atom": 0, "magnetic_order": "none"}, "notes_on_the_results": {"notes": ["The valence band comes within 0.02 eV of its top at X too.", "Holes, whose edge lies at a point near k = (1, 0.22, 0.22): 43.0 mₑ in all directions. Their band comes within 0.02 eV of that edge at X, where the gap counts as direct. Their density-of-states mass, with all bands and valleys, is 71 mₑ. At the edge's own wavevector, the next band lies 0.02 eV lower. Among the states within 0.1 eV of the edge, that vertical distance falls to zero.", "HSE06 puts the valence top at L, so the holes' masses may differ from these."], "on_the_method": {"known_error": "We have no test on bands as narrow as its holes', whose masses depend strongly on the functional, and whose real carriers often hop as small polarons."}}, "run_times": {"this_property": ["r²SCAN single point with band energies, 5 runs (9 atoms, 5×5×5 k-mesh): from 3 s (bands at 8 k-points) to 8 s (bands at 133 k-points) on 4 vCPUs, summing to 28 s.", "r²SCAN single point with band energies, 2 runs (9 atoms, 5×5×5 k-mesh, bands at 320 k-points): 6 to 10 s each on 16 vCPUs (Intel Xeon).", "BoltzTraP2, band interpolation and Boltzmann transport (9 atoms, 6 bands, 292 irreducible k-points): 22 s on 4 vCPUs (AMD EPYC).", "Together these used 7.6 vCPU-minutes."]}}